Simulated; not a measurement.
{"formula": "LiHgPS4", "space_group": "I-4", "property": "refractive index and optical absorption", "method": {"name": "r²SCAN by independent particles, moved to HSE06's gap, without excitons, local fields, phonons or spin–orbit coupling", "program": "dft", "known_error": "In our tests on 54 crystals with direct gaps over 1.2 eV, it missed the refractive index measured below the gap by 3% on average, while Abbe numbers were about a quarter too high, and absorption near the edge was often only half the measured."}, "notes": ["If p, d or f levels of Hg form a band edge, spin–orbit coupling mixes them, which can brighten a weak or forbidden transition, though not one that parity forbids, and can shrink the spread between polarisations.", "The onsets share the error of HSE06's gap. In our tests on 150 semiconductors to which it gave 1 to 4 eV, HSE06 missed the measured gap by 0.3 eV on average, and was up to about 1 eV too narrow in ionic ones.", "Coordinates of k are in the reciprocal axes of the conventional cell.", "The remaining notes are on the crystal's structure and ground state.", "The gap in r²SCAN is typically 20 to 30% too narrow, by our tests."], "values": {"refractive_index_at_long_wavelengths": 2.25, "electronic_permittivity": 5.05, "refractive_index_at_589_nm": 2.36, "refractive_index_at_589_nm_by_polarisation": {"across c": 2.38, "along c": 2.33}, "birefringence_at_long_wavelengths": 0.058, "birefringence_at_589_nm": 0.047, "abbe_number": 14, "onset_of_direct_absorption_at_1_per_μm_eV": 3.58, "onset_above_band_gap_eV": 0.23, "onset_of_direct_absorption_at_10_per_μm_eV": 3.89, "direct_absorption_at_589_nm_per_μm": 0, "efficiency_of_an_ideal_solar_cell_0.5_μm_thick_by_direct_absorption_percent": 0.9}, "structure": {"cell": {"a": 5.952, "c": 9.345}, "sites": [["Li", "2a", 0, 0, 0], ["Hg", "2b", 0, 0, 0.5], ["P", "2c", 0, 0.5, 0.25], ["S", "8g", 0.2012, 0.2807, 0.1396]], "relaxed_in": "r²SCAN", "starting_structure": "a calculated one, made by putting other elements into a structure from the Materials Project or the Crystallography Open Database and relaxing it with the learned potential PET-OMat"}, "ground_state": {"method": "r²SCAN", "program": "dft", "energy_above_hull_meV_per_atom": 0, "magnetic_order": "none"}, "notes_on_the_results": {"notes": ["Every transition is moved up by 0.76 eV, which makes the least direct gap 3.56 eV, as in HSE06. The band gap in HSE06 is 3.35 eV, and without phonons nothing is absorbed between the two.", "The transition across r²SCAN's least direct gap, at the zone-boundary point k = (0.5, 0.5, 0), is weak: its Kane energy 2|p|²/m is 0.91 eV, as a mean over polarisations (0.00 across c and 2.7 along c). The first transition at that point whose mean Kane energy is 1 eV or more lies 0.57 eV higher.", "Some polarisation reaches 1 per μm at 3.56 eV, and at 3.82 eV all of them do, a spread of 0.26 eV. By axis, it is first reached at 3.82 eV across c and 3.56 eV along c.", "Up to 11 eV, the mean ε₂, smoothed by 0.1 eV, has 5 peaks, of which the lowest in energy and the most prominent are 7.2 at 4.3 eV, 7.0 at 5.7 eV, 5.3 at 7.5 eV and 6.6 at 8.8 eV."]}, "run_times": {"this_property": ["HSE06 single point (7 atoms, 4×4×4 k-mesh): 6 s on 16 vCPUs (AMD EPYC).", "r²SCAN single point with independent-particle optics (7 atoms, 5×5×5 k-mesh, 58 bands, k·p interpolation between the k-points): 21 s on 4 vCPUs (AMD EPYC).", "r²SCAN single point with independent-particle optics (7 atoms, 5×5×5 k-mesh, 1 k-point for the optics, 15 empty bands): 11 s on 4 vCPUs (Intel Xeon).", "Together these used 3.7 vCPU-minutes."]}}